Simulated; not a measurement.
{"series": "Core levels after adsorption of H2O on bare Cu", "what_changes": "the face", "about": "These values are gathered from the members' own records, and the series may have further members that aren't given here. A pair of members is compared in the methods that have both. The methods disagree on it if two put it in opposite orders, each by more than any stated margin, and it's otherwise too close to tell if one is within that margin. Signs are counted likewise. A percentage is null where the mean size is within the margin. Agreement between methods doesn't show that they're right.", "quantities": [{"quantity": "O 1s binding energy from the Fermi level, in eV", "methods_and_checks": ["Plane-wave PAW DFT in VASP 6.6.1, as the difference of total energies with and without a core hole, corrected on a surface for the hole's periodic images. Each functional takes the same structure, which r²SCAN+rVV10 in our DFT code relaxed, mostly from a learned potential's proposal. Each element's binding energies are tied to one measured line, so the functionals' agreement on their size shows little, and it's their changes between members that test them. The runs have a frozen core, and on our test molecules r²SCAN's 2p shifts of Al, Si, P and S were on average 6 to 7% larger than all-electron PySCF's, by up to 0.6 eV, and some metals' were off by as large a share or more. A small shift whose initial- and final-state parts nearly cancel can be off by a larger one. A member with unlike atoms of an element gives the sort that its note names. Unless the quantity names an element, that atom can be of another element from one member to the next, as the one that binds comes first. Outside metals each face has its own zero, its vacuum level, so a change of binding energy between faces includes that of their potentials, and spectra wouldn't show it as it stands. Members can differ in their site and coverage, and their own records have the known errors."], "members": [{"member": "bare Cu(111)", "note": "1s of O in H2O, bonded to 2 H, and to Cu of the surface", "r²SCAN": 533.23, "RPBE": 533.15, "PBEsol": 533.1}, {"member": "bare Cu(100)", "note": "1s of O in H2O, bonded to 2 H, and to Cu of the surface", "r²SCAN": 533.38, "RPBE": 533.28, "PBEsol": 533.24}], "agreement": {"margin": 0.1, "all methods": {"on_each_member's_sign": {"agree": 2, "disagree": 0}, "on_each_pair's_order": {"agree": 1, "disagree": 0}}, "RPBE against r²SCAN": {"on_each_member's_sign": {"agree": 2, "disagree": 0}, "on_each_pair's_order": {"agree": 1, "disagree": 0}, "mean_difference": -0.09, "mean_absolute_difference_as_percent_of_the_mean_size": 0.0, "mean_absolute_difference_in_changes_between_members_as_percent_of_their_mean_size": 13.3}, "PBEsol against r²SCAN": {"on_each_member's_sign": {"agree": 2, "disagree": 0}, "on_each_pair's_order": {"agree": 1, "disagree": 0}, "mean_difference": -0.135, "mean_absolute_difference_as_percent_of_the_mean_size": 0.0, "mean_absolute_difference_in_changes_between_members_as_percent_of_their_mean_size": 6.7}}}, {"quantity": "shift from free H2O's O bonded to 2 H, in eV", "methods_and_checks": ["Plane-wave PAW DFT in VASP 6.6.1, as the difference of total energies with and without a core hole, corrected on a surface for the hole's periodic images. Each functional takes the same structure, which r²SCAN+rVV10 in our DFT code relaxed, mostly from a learned potential's proposal. Each element's binding energies are tied to one measured line, so the functionals' agreement on their size shows little, and it's their changes between members that test them. The runs have a frozen core, and on our test molecules r²SCAN's 2p shifts of Al, Si, P and S were on average 6 to 7% larger than all-electron PySCF's, by up to 0.6 eV, and some metals' were off by as large a share or more. A small shift whose initial- and final-state parts nearly cancel can be off by a larger one. A member with unlike atoms of an element gives the sort that its note names. Unless the quantity names an element, that atom can be of another element from one member to the next, as the one that binds comes first. Outside metals each face has its own zero, its vacuum level, so a change of binding energy between faces includes that of their potentials, and spectra wouldn't show it as it stands. Members can differ in their site and coverage, and their own records have the known errors."], "members": [{"member": "bare Cu(111)", "note": "1s of O in H2O, bonded to 2 H, and to Cu of the surface; counted from free H2O's O bonded to 2 H", "r²SCAN": -1.82, "RPBE": -2.14, "PBEsol": -1.88}, {"member": "bare Cu(100)", "note": "1s of O in H2O, bonded to 2 H, and to Cu of the surface; counted from free H2O's O bonded to 2 H", "r²SCAN": -1.93, "RPBE": -2.24, "PBEsol": -1.98}], "agreement": {"margin": 0.1, "all methods": {"on_each_member's_sign": {"agree": 2, "disagree": 0}, "on_each_pair's_order": {"agree": 0, "disagree": 0, "too_close_to_tell": 1}}, "RPBE against r²SCAN": {"on_each_member's_sign": {"agree": 2, "disagree": 0}, "on_each_pair's_order": {"agree": 0, "disagree": 0, "too_close_to_tell": 1}, "mean_difference": -0.315, "mean_absolute_difference_as_percent_of_the_mean_size": 16.8, "mean_absolute_difference_in_changes_between_members_as_percent_of_their_mean_size": 9.1}, "PBEsol against r²SCAN": {"on_each_member's_sign": {"agree": 2, "disagree": 0}, "on_each_pair's_order": {"agree": 0, "disagree": 0, "too_close_to_tell": 1}, "mean_difference": -0.055, "mean_absolute_difference_as_percent_of_the_mean_size": 2.9, "mean_absolute_difference_in_changes_between_members_as_percent_of_their_mean_size": 9.1}}}, {"quantity": "shift from the substrate's own line, of a surface atom that the species has changed, in eV", "methods_and_checks": ["Plane-wave PAW DFT in VASP 6.6.1, as the difference of total energies with and without a core hole, corrected on a surface for the hole's periodic images. Each functional takes the same structure, which r²SCAN+rVV10 in our DFT code relaxed, mostly from a learned potential's proposal. Each element's binding energies are tied to one measured line, so the functionals' agreement on their size shows little, and it's their changes between members that test them. The runs have a frozen core, and on our test molecules r²SCAN's 2p shifts of Al, Si, P and S were on average 6 to 7% larger than all-electron PySCF's, by up to 0.6 eV, and some metals' were off by as large a share or more. A small shift whose initial- and final-state parts nearly cancel can be off by a larger one. A member with unlike atoms of an element gives the sort that its note names. Unless the quantity names an element, that atom can be of another element from one member to the next, as the one that binds comes first. Outside metals each face has its own zero, its vacuum level, so a change of binding energy between faces includes that of their potentials, and spectra wouldn't show it as it stands. Members can differ in their site and coverage, and their own records have the known errors."], "members": [{"member": "bare Cu(111)", "note": "2p3/2 of surface Cu bonded to 9 Cu, and to O of the species", "r²SCAN": -0.38, "RPBE": -0.38, "PBEsol": -0.38}, {"member": "bare Cu(100)", "note": "2p3/2 of surface Cu bonded to 8 Cu, and to O of the species", "r²SCAN": -0.47, "RPBE": -0.48, "PBEsol": -0.48}], "agreement": {"margin": 0.1, "all methods": {"on_each_member's_sign": {"agree": 2, "disagree": 0}, "on_each_pair's_order": {"agree": 0, "disagree": 0, "too_close_to_tell": 1}}, "RPBE against r²SCAN": {"on_each_member's_sign": {"agree": 2, "disagree": 0}, "on_each_pair's_order": {"agree": 0, "disagree": 0, "too_close_to_tell": 1}, "mean_difference": -0.005, "mean_absolute_difference_as_percent_of_the_mean_size": 1.2, "mean_absolute_difference_in_changes_between_members_as_percent_of_their_mean_size": null}, "PBEsol against r²SCAN": {"on_each_member's_sign": {"agree": 2, "disagree": 0}, "on_each_pair's_order": {"agree": 0, "disagree": 0, "too_close_to_tell": 1}, "mean_difference": -0.005, "mean_absolute_difference_as_percent_of_the_mean_size": 1.2, "mean_absolute_difference_in_changes_between_members_as_percent_of_their_mean_size": null}}}]}